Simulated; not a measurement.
{"step": "Ta(NH3)Cp(CO)3* → Ta(NH3)Cp(CO)2* + CO*", "abbreviations": {"Cp": "cyclopentadienyl, C5H5"}, "face": "ε-TaN(10-11)", "about": "Part of a network of reactions for the thermal atomic layer deposition of TaN on itself. The slab was cut from the crystal at rev-vdW-DF2's lattice (a = 5.210, c = 2.913 Å), and is 9.2 Å thick, with its lowest 58% of atoms held and N outermost. In rev-vdW-DF2 it had the lowest surface energy of 12 endings with the film's own formula, of 4 low-index faces that aren't polar, each in its smallest cell. In rev-vdW-DF2's tests of this slab with Cl, CO and an adatom, a finer k-mesh than the energies' moved an energy of adsorption by up to 0.02 eV (0.7%), a wider cell (where the site was the same) by 0.006 eV (0.3%), and more held layers by 0.03 eV (1.1%), where the percentages are of those energies' mean size. Vibrations are taken on a rigid slab, so by the reduced mass the stretch of a bond to one of its N, other than H's, can be a quarter or more too low. The film is taken to be this form of the crystal, though it may grow in another, or be amorphous.", "method": "Plane-wave PAW DFT in our DFT code. rev-vdW-DF2 made the structures and vibrations, from starts that learned potentials proposed, and r²SCAN+rVV10, optB88-vdW and RPBE are single points on those structures. optB88-vdW is close kin to rev-vdW-DF2, so their agreement shows little, and RPBE has no dispersion, so it binds large fragments too weakly. A star marks what is adsorbed. Each fragment is alone in its cell on a clean face, where a film that grows is crowded and rough. Energies are electronic, with no zero-point energy unless they say so. The slab is Ta84N84, with its lowest 98 atoms held, in a cell of 1.96 nm² by 27.5 Å, with a dipole correction. Its k-mesh is 2×2 shifted for structures and 2×2 shifted for energies, which are extrapolated from a Gaussian smearing of 0.2 eV. Each energy had a search for lower electronic states. rev-vdW-DF2's also tested for a magnet, and the other methods have spin only where it found one. Wavenumbers are with the slab held still, so by the reduced mass the stretch of a bond to one of its atoms is too low, by up to about half where that atom is much the lighter. Reactants and products are each at their lowest found, and apart, from runs that aren't among those timed here. Atoms count as bonded within 1.22 times the sum of their covalent radii plus 0.1 Å, and hollows of different stacking aren't told apart.", "search": "The learned potential PET-MAD began 18 scans and 40 guesses with the bonds half made, and refined the lowest, which it also tried at 24 other places. Another learned potential climbed from 32 copies of the lowest tops. A second search began from a low pose of Ta(NH3)Cp(CO)3* that DFT had relaxed. DFT tried 6 of the lowest paths, and a lower one may exist. Moves between sites and conformers are taken to be faster than the step. One calculator jumped between all these structures, which is the likely cause of any warning on its trajectory's energy.", "known_errors": ["Against 15 barriers of small molecules on Ru, Rh, Ir and NiAl, derived from measurements (three are those of functionals that match molecular beams, one of them RPBE), the mean absolute error was 0.41 eV (46% of the mean size) in rev-vdW-DF2, 0.50 (55%) in r²SCAN+rVV10, 0.35 (39%) in optB88-vdW and 0.16 (18%) in RPBE. On average rev-vdW-DF2 put the 7 from the gas 0.56 eV (77%) too low, the 5 splittings on the surface 0.29 eV (31%) too low and the 3 recombinations 0.28 eV (22%) too high. In rev-vdW-DF2, 29 differences between them of over 0.2 eV (0.87 on average) were 58% off, and 86% had the right sign. So rev-vdW-DF2 missed our pass mark (0.2 eV and 25%, with differences under 50% off and 85% right in sign). RPBE met it. Trends between faces are barely tested. No measured case had a halogen, a precursor or a large ligand, or was on Mo or a silicide.", "In all 26 whole reactions that were checked against tabulated enthalpies (of metal halides, carbonyls and RuO₄), all four methods put the way from the gaseous precursor to the film too far uphill, by a mean 1.6 to 1.9 eV a molecule (47% to 57% of the mean size). Their spread doesn't show this error, and how it's shared among the steps is unknown.", "A random 162 steps were searched again on PET-MAD alone, about three times as hard and from another seed. In rev-vdW-DF2 its top was over 0.1 eV lower (about 14% of a typical barrier) in 24, and that much higher in 11. Only 10 of the lower ones were converged saddles that lead to the products, and those were at most 0.5 eV lower.", "As a test of the program alone, VASP made r²SCAN+rVV10 single points on the same structures for 1099 steps of smaller fragments without spin. Its barriers differed from our DFT code's by a mean 0.004 eV (0.6% of their mean size), and by at most 0.03."], "outcome": "The top is a saddle that was converged on DFT's forces, with a negative curvature along its mode. DFT relaxations from its two sides gave the structures before and after it. Those could stop at 0.05 eV/Å, so either may be a shelf and no true minimum.", "top_above_the_reactants_eV": {"rev-vdW-DF2": 0.42, "r²SCAN+rVV10": 0.52, "optB88-vdW": 0.41, "RPBE": 0.43, "range": "0.11 eV, 25% of their mean size (0.11 eV without RPBE)"}, "reaction_energy_eV": {"rev-vdW-DF2": -0.89, "r²SCAN+rVV10": -0.99, "optB88-vdW": -1.14, "RPBE": -1.57, "range": "0.68 eV, 59% of their mean size (0.25 eV without RPBE)", "signs": "agree"}, "rates": {"about": "By transition-state theory, at kT/h over the highest in free energy of the top and the two sides, with no tunnelling, diffusion or count of equivalent paths. Where two fragments meet, a constant is per site, and is to be multiplied by both coverages. The adsorbate's atoms vibrate harmonically on a rigid slab, with imaginary modes and those under 50 cm⁻¹ raised to that, which understates the entropy of what is loosely bound.", "°C": [200, 300, 400], "forward": {"rev-vdW-DF2_zero_point_change_to_the_top_eV": -0.03, "rev-vdW-DF2_prefactor_over_the_top_at_300_°C_per_s": "2.5e+12", "log10_rate_constant_per_s": {"rev-vdW-DF2": [8.1, 8.9, 9.4], "r²SCAN+rVV10": [7.1, 8.1, 8.7], "optB88-vdW": [8.3, 9.0, 9.5], "RPBE": [8.1, 8.9, 9.4], "range": [1.2, 0.9, 0.8], "range_without_RPBE": [1.2, 0.9, 0.8]}}, "backward": {"rev-vdW-DF2_zero_point_change_to_the_top_eV": -0.06, "rev-vdW-DF2_prefactor_over_the_top_at_300_°C_per_s": "6.9e+10", "log10_rate_constant_per_s": {"rev-vdW-DF2": [-2.4, -0.1, 1.5], "r²SCAN+rVV10": [-4.5, -1.8, 0.0], "optB88-vdW": [-4.9, -2.2, -0.3], "RPBE": [-9.7, -6.2, -3.7], "range": [7.3, 6.1, 5.2], "range_without_RPBE": [2.5, 2.1, 1.8]}}}, "in_rev-vdW-DF2": {"apart": {"Ta(NH3)Cp(CO)3*": "Ta to 2 N and 4 Ta; C to 2 Ta (×4); C to 1 N and 2 Ta; C to 1 Ta (×2); O to 2 Ta; O to 1 Ta (×2); C to 1 N and 1 Ta", "Ta(NH3)Cp(CO)2*": "Ta to 2 N and 3 Ta; C to 2 Ta (×2); O to 1 Ta; O to 2 Ta", "CO*": "C to 3 Ta; O to 2 Ta"}, "along_the_path": {"before": {"eV_against_the_top_on_the_structures_mesh": -0.41, "parting_Ta1–C14_Å": 2.59, "bonded": "Ta to 2 N and 4 Ta; C to 2 Ta (×4); C to 1 N and 2 Ta; C to 1 Ta (×2); O to 2 Ta; O to 1 Ta (×2); C to 1 N and 1 Ta"}, "top": {"eV_against_the_top_on_the_structures_mesh": 0.0, "parting_Ta1–C14_Å": 3.26, "bonded": "Ta to 2 N and 4 Ta; C to 2 Ta (×3); C to 1 N and 2 Ta; C to 1 Ta (×2); O to 2 Ta; C to 3 Ta; O to 1 Ta (×2); C to 1 N and 1 Ta"}, "after": {"eV_against_the_top_on_the_structures_mesh": -0.11, "parting_Ta1–C14_Å": 4.19, "bonded": "Ta to 2 N and 4 Ta; C to 2 Ta (×4); C to 1 N and 2 Ta; C to 1 Ta (×2); O to 2 Ta; O to 1 Ta (×2); C to 1 N and 1 Ta"}}, "at_the_top": {"bonds_to_the_slab_Å": {"Ta1–N(s)": [2.09, 2.23], "Ta1–Ta(s)": [2.83, 2.97, 3.26, 3.35], "C2–Ta(s)": [2.35, 2.41], "C4–Ta(s)": [2.34, 2.38], "C6–N(s)": [1.5], "C6–Ta(s)": [2.65, 2.68], "C8–Ta(s)": [2.4], "C10–Ta(s)": [2.36], "C12–Ta(s)": [2.25, 2.32], "O13–Ta(s)": [2.1, 2.32], "C14–Ta(s)": [2.12, 2.29, 2.49], "O15–Ta(s)": [2.22], "C16–N(s)": [1.44], "C16–Ta(s)": [2.57], "O17–Ta(s)": [2.18]}, "own_bonds_Å": {"C2–C4": 1.52, "C4–C6": 1.59, "Ta1–C8": 2.41, "C6–C8": 1.58, "Ta1–C10": 2.59, "C2–C10": 1.53, "C8–C10": 1.51, "Ta1–C12": 2.08, "C12–O13": 1.4, "C14–O15": 1.32, "Ta1–C16": 2.15, "C16–O17": 1.28, "Ta1–N18": 2.29}, "bader_charge_e": -2.56, "bader_charges_e": {"Ta1": 1.96, "C2": -0.43, "C4": -0.47, "C6": 0.32, "C8": -0.44, "C10": -0.36, "C12": -0.45, "O13": -1.11, "C14": -0.23, "O15": -1.11, "C16": 0.72, "O17": -1.15, "N18": -1.1}, "work_function_eV": {"clean": 4.27, "with_it": 3.72}, "d_band_centre_of_the_bonded_atoms_when_clean_eV": 0.93, "largest_move_of_a_slab_atom_Å": 0.23, "wavenumbers_cm-1": "114i 90 119 142 160 174 193 215 225 260 269 310 316 323 327 334 352 365 373 401 419 455 474 493 506 552 561 585 623 646 663 700 738 749 779 793 851 879 896 930 968 995 1022 1068 1148 1159 1163 1220 1230 1244 1249 1275 1338 1584 1613 2883 2884 2906 2957 3034 3081 3384 3456", "structure_Å": "Ta1 0.00 0.00 1.11; C2 -1.42 3.76 1.08; H3 -2.18 4.15 1.79; C4 -0.18 4.60 0.86; H5 -0.14 5.52 1.46; C6 1.10 3.73 1.21; H7 1.59 4.18 2.10; C8 0.53 2.30 1.58; H9 0.96 2.01 2.55; C10 -0.98 2.36 1.52; H11 -1.57 2.07 2.40; C12 2.05 -0.15 0.80; O13 3.05 0.83 0.71; C14 -2.83 -1.53 0.53; O15 -3.43 -0.91 1.52; C16 -0.33 -2.11 1.33; O17 -0.54 -3.35 1.59; N18 -1.06 -0.09 3.14; H19 -2.03 -0.30 2.84; H20 -0.73 -0.91 3.67; H21 -1.08 0.71 3.77; Ta(s) -1.43 -1.12 -1.24; Ta(s) 2.01 -1.65 -0.87; Ta(s) -1.82 2.16 -0.68; N(s) -0.34 0.72 -0.83; Ta(s) 1.58 1.71 -0.50; N(s) 0.13 -1.92 -0.02; Ta(s) -1.96 5.39 -0.52; Ta(s) 0.73 4.50 -1.29; N(s) 2.11 3.65 0.12; Ta(s) 4.35 0.74 -1.20; Ta(s) -3.75 -3.43 -0.78; Ta(s) -4.11 -0.17 -0.45; Ta(s) -0.39 -3.90 -0.52"}}, "notes": ["Whatever has over nine atoms other than H is in a wider cell than the rest. Each energy is taken against its own cell's clean slab."], "doubts": ["Some of these results are doubtful; see the notes after them."], "notes_on_the_results": {"doubts": ["Ta(NH3)Cp(CO)2* has a pose 0.13 eV lower in rev-vdW-DF2 that counts as broken, though its Ta–C distance is only 2.98 Å, so its energy depends on where a bond is taken to end."]}, "run_times": ["a search for a fragment's poses with the learned potential PET-MAD (189 atoms): 1,525 s on 16 vCPUs (AMD EPYC).", "a search for a step's saddles with the learned potential PET-MAD, 2 runs (189 atoms): 3,809 to 4,220 s each on 16 vCPUs (AMD EPYC, Intel Xeon).", "rev-vdW-DF2 search for a saddle and its ends in our DFT code, with the learned potential PET-MAD choosing the steps, 3 runs (189 atoms): 4,358 to 16,259 s each on 16 vCPUs (AMD EPYC, Intel Xeon).", "rev-vdW-DF2 relaxation of a slab in our DFT code (168 atoms): 202 s on 16 vCPUs (Intel Xeon).", "a run of our DFT code that needed more memory, 2 runs (168 to 189 atoms): 312 to 766 s each on 16 vCPUs (AMD EPYC, Intel Xeon).", "rev-vdW-DF2 single point on a slab in our DFT code, with a search for lower electronic states, 2 runs (168 to 189 atoms): 546 to 890 s each on 32 vCPUs (AMD EPYC).", "r²SCAN+rVV10 single point on a slab in our DFT code, with a search for lower electronic states, 2 runs (168 to 189 atoms): 699 to 1,000 s each on 16 vCPUs (Intel Xeon).", "optB88-vdW single point on a slab in our DFT code, with a search for lower electronic states, 2 runs (168 to 189 atoms): 201 to 496 s each on 16 vCPUs (AMD EPYC, Intel Xeon).", "RPBE single point on a slab in our DFT code, with a search for lower electronic states, 2 runs (168 to 189 atoms): 204 to 431 s each on 16 vCPUs (AMD EPYC, Intel Xeon).", "rev-vdW-DF2 single point on a slab in our DFT code, with a search for lower electronic states (168 atoms): 192 s on 16 vCPUs (AMD EPYC).", "searches for saddles and their ends with a learned potential, and not DFT (189 atoms): 47 s on one shared H100.", "rev-vdW-DF2 force constants of an adsorbate by finite differences in our DFT code, 4 runs (189 atoms): 2,503 to 4,715 s each on 16 vCPUs (AMD EPYC, Intel Xeon)."]}